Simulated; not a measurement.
{"formula": "TbCoC2", "space_group": "Amm2", "property": "relaxed structure and formation energy", "method": {"name": "r²SCAN", "program": "our DFT code", "known_error": "On compounds of trivalent lanthanides with 4f in the core in our tests, it missed measured volumes by 1.5% and five formation enthalpies by 0.1 eV per atom on average. Its competing phases and elements may have used any of our builds. Put on one zero, their energies agreed within 0.13 meV per atom in nine of ten, but about one magnetic run in fifty ended in another state."}, "notes": ["A learned potential took the relaxation's first steps, and DFT finished it. No distortion of lower symmetry was looked for, except any that an order of spins or orbitals brings, so the crystal may be unstable against one.", "The hull is built from a list of measured and predicted phases of these elements, in the same method. Most of those were relaxed by a learned potential and then loosely by DFT, which in a few left the potential's cell as it was.", "The states at the Fermi level are averaged over about 0.1 eV.", "A real form can lie above another if it is made at high pressure or temperature. DFT can also misrank two forms, as r²SCAN puts rutile above anatase, and hcp Co above bcc.", "Tb is calculated as trivalent, with its 4f electrons held in the core, so their moment and levels are left out. Its PAW file is pslibrary's, regenerated with an added f projector that was set by agreement with VASP.", "Holding 4f in the core leaves false steps in formation energy from one lanthanide to the next. The energy above the hull mostly cancels these steps. r²SCAN puts the magnetic metals Cr, Fe and Co too low in energy beside many of their compounds, so one that has been made can seem unstable, most of all where that element is among its competing phases. In our tests, the formation energies of CoSb, Co₂P, Zr₂Co, HfCo₂, FeGe, FeSi and Cr₃Si lay about 0.1 to 0.2 eV per atom above measured ones, but those of Pt's alloys with Cr or Fe (CrPt₃, FePt, FePt₃ and Fe₃Pt) lay about as far below. A frozen 4f shell overstates the lanthanides' contraction."], "structure": {"cell": {"a": 3.596, "b": 4.472, "c": 5.969}, "sites": [["Tb", "2a", 0, 0, 0], ["Co", "2b", 0.5, 0, 0.3851], ["C", "4e", 0.5, 0.1538, 0.693]], "relaxed_in": "r²SCAN", "before_relaxation": {"source": "a calculated one from the Materials Project", "space_group": "Amm2", "cell": {"a": 3.591, "b": 4.477, "c": 5.977}, "sites": [["Tb", "2a", 0, 0, 0], ["Co", "2b", 0.5, 0, 0.3846], ["C", "4e", 0.5, 0.1538, 0.6931]]}}, "values": {"formation_energy_eV_per_atom": -0.395, "energy_above_hull_meV_per_atom": 9, "band_gap_eV": 0.0, "states_at_fermi_level_per_eV_per_atom": 0.33, "unenhanced_sommerfeld_coefficient_mJ_per_K2_per_mol_of_atoms": 0.79, "density_g_per_cm3": 8.37, "volume_Å3_per_atom": 12.0, "magnetic_order_without_4f_moments": "none", "dimensions_of_bonding": 3, "is_polar": true, "nearest_neighbours_Å": {"C–C": 1.38, "Co–C": 1.93, "Tb–C": 2.64}, "neighbours": {"Tb": "8 C (4 at 2.64 and 4 at 2.66 Å) and 6 Co (2 at 2.92 and 4 at 2.95 Å)", "Co": "4 C (2 at 1.93 and 2 at 1.96 Å) and 6 Tb (2 at 2.92 and 4 at 2.95 Å)", "C": "1 C at 1.38 Å, 2 Co at 1.93 and 1.96 Å and 4 Tb (2 at 2.64 and 2 at 2.66 Å)"}, "shortest_distances_of_other_pairs_Å": {"Tb–Tb": 3.6, "Co–Co": 3.6}, "lowest_mixture_of_other_formulas": [{"formula": "Tb2CoC4", "space_group": "Ibam", "share_of_atoms": 0.875, "formation_energy_eV_per_atom": -0.376, "structure_is_by_analogy": true}, {"formula": "Co", "share_of_atoms": 0.125}], "energy_above_that_mixture_meV_per_atom": -66}, "measured": ["The measured magnetic order of its Tb atoms is ferromagnetic, at low temperature (quoted by Meng et al., RSC Advances, 2016). The calculation holds the 4f electrons of Tb in the core, and so leaves out their moments.", "The measured Curie temperature of its Tb atoms is 28 K (quoted by Meng et al., RSC Advances, 2016). The calculation holds the 4f electrons of Tb in the core, and so leaves out their moments.", "A real order can be non-collinear, or repeat over a longer distance than any of the few arrangements that are calculated."], "notes_on_the_results": {"notes": ["Through its 8 C, Tb shares faces with 2 Tb, edges with 4 Tb and 8 Co, and corners with 8 Tb. Through its 4 C, Co shares edges with 8 Tb, and corners with 4 Co (Co–C–Co 147°).", "The formation energy is relative to hcp Tb (taken without spin, though weak 5d moments would lower that metal by about 20 meV per atom in r²SCAN with 4f frozen), ferromagnetic fcc Co (lower in r²SCAN than its usual form) and graphite.", "The crystal lies 9 meV per atom above another structure of this formula, one built by analogy with a form of SmCoC₂, in space group Cc. That structure has a formation energy of −0.404 eV per atom and 12.0 Å³ per atom, and is listed with 8 atoms in its primitive cell. On its own mesh of k-points, that structure's gap is zero in r²SCAN.", "The relaxed crystal is itself among the listed phases, one from the Materials Project, and the Materials Project or the COD lists a sample in its space group.", "No lower state came from starting with parallel or opposed spins."]}, "run_times": {"relaxation_and_ground_state": ["The learned potential PET-OMat, first guess at the structure, which DFT may not use (4 atoms): 9 s on 4 vCPUs (Intel Xeon).", "Our DFT code, r²SCAN single point, 11 runs: from 9 s (4 atoms, 800 k-points, light settings) to 48 s (8 atoms, 320 k-points, spin-polarised, light settings) on 4 vCPUs (AMD EPYC), summing to 4.1 min.", "Our DFT code, r²SCAN relaxation (4 atoms, 800 k-points, 6 steps): 15 s on 4 vCPUs (AMD EPYC).", "Our DFT code, r²SCAN relaxation (4 atoms, 4,500 k-points, 6 steps): 29 s on 16 vCPUs (AMD EPYC).", "Our DFT code, r²SCAN single point with band energies (4 atoms, 972 k-points, bands at 662 k-points): 22 s on 4 vCPUs (AMD EPYC).", "Together these used 27 vCPU-minutes."]}}